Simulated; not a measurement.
{"formula": "Co2B2O5", "space_group": "P-1", "property": "lattice thermal conductivity", "of": {"temperature_K": 300}, "method": {"name": "the phonons' Boltzmann equation with three-phonon, four-phonon and isotope scattering but none by spins, and wave-like tunnelling between branches, on forces from r²SCAN+U", "program": "The DFT code, phono3py 4.13 and FourPhonon 1.3, with our own scripts for the force constants", "known_error": "In our test of r²SCAN near 300 K on 44 crystals that are bonded in three dimensions, it lay typically 13% above single crystals' measured values and 50% above polycrystals', and one in ten was off by a factor of 2. None of those was a metal or a magnet, or held hydrogen."}, "notes": ["The conductivity is a mean over directions, for the perfect lattice as it is at 0 K, whether or not that survives to this temperature.", "The force constants were fitted to the forces in 70 randomly displaced supercells, with Born charges found by perturbation theory with PBEsol+U, on the crystal as relaxed in that, with a U of 3.32 eV on Co.", "The forces are those of the antiferromagnetic state that was calculated, at 0 K. Heat that the spins carry is left out, and so is their scattering of phonons. That scattering would lower the lattice's part, above all where the spins are disordered. In our test at 300 K, MnF₂, MnO and MnTe, and NiO and Fe₂O₃ with a U, came out at 0.7 to 1.4 times their measured conductivities, but Cr₂O₃ at 3.4 times.", "The strongest bonds set the cubic forces' share, which says little of a loosely held atom.", "The carriers' medians are weighted by the heat that each mode carries, and that of the free path needn't be the product of the other two. These medians follow whichever modes still carry the heat, so more scattering can raise them.", "Branches are counted from the lowest at each wavevector.", "The phonons' mesh has 385 wavevectors, and a listed mode's share of the heat is that of all its equivalent wavevectors together. The modes nearest Γ also stand for the longer waves that the mesh misses, so their shares, and those of the lowest frequencies, depend on the mesh.", "Tunnelling between branches is in the conductivity, and is left out of the shares of the heat and of the medians.", "An element's sites are numbered in the order in which the structure lists them.", "The heat capacity and the diffusivity too are the vibrations' alone.", "Wavevectors q are in the reciprocal axes of the conventional cell.", "The remaining notes are on the crystal's structure and ground state.", "In our tests on oxides, the gap in r²SCAN with a U missed measured ones by 0.5 eV on average, and was about as often too wide as too narrow.", "r²SCAN+U can choose the wrong magnetic order, or give one to a crystal that really has none."], "caution": "Some of these results are doubtful; see the notes after them.", "values": {"conductivity_W_per_m_K": 5.8, "conductivity_by_axis_W_per_m_K": {"a": 6.5, "b": 5.3, "c": 5.6}, "principal_conductivities_W_per_m_K": [4.3, 5.9, 7.3], "isotopically_pure_conductivity_W_per_m_K": 5.9, "conductivity_in_100_nm_grains_W_per_m_K": 4.0, "conductivity_by_axis_within_one_100_nm_grain_W_per_m_K": {"a": 4.7, "b": 3.7, "c": 3.6}, "frequency_below_which_heat_is_carried_in_100_nm_grains_cm-1": {"50%": 87, "90%": 207}, "percent_of_heat_by_the_lowest_three_branches_in_100_nm_grains": 65, "lattice_thermal_diffusivity_mm2_per_s": 2.1, "isochoric_heat_capacity_MJ_per_m3_K": 2.71, "heat_carriers": {"median_free_path_nm": 35, "median_speed_km_per_s": 3.4, "median_lifetime_ps": 8.6, "percent_of_heat_capacity_that_carries_half_the_heat": 0.64}, "frequency_below_which_heat_is_carried_cm-1": {"50%": 64, "90%": 174}, "percent_of_heat_by_frequency_cm-1": {"0 to 50": 31, "50 to 75": 25, "75 to 100": 14, "100 to 125": 11, "125 to 150": 5, "150 to 175": 3, "175 to 200": 3, "200 to 225": 2, "225 to 250": 1, "over 250": 4}, "percent_of_heat_by_branch": {"1": 27, "2": 27, "3": 21, "4": 6, "5": 3, "6": 2, "7 to 54": 14}, "modes_that_carry_the_most_heat": [{"branch": 3, "at": "q = (0, 0, 1/5)", "equivalent_wavevectors": 2, "frequency_cm-1": 58, "speed_km_per_s": 7.6, "lifetime_ps": 24, "percent_of_heat": 4.9}, {"branch": 1, "at": "q = (1/11, 0, 0)", "equivalent_wavevectors": 2, "frequency_cm-1": 30, "speed_km_per_s": 4.0, "lifetime_ps": 37, "percent_of_heat": 3.1}, {"branch": 3, "at": "q = (1/11, 0, 0)", "equivalent_wavevectors": 2, "frequency_cm-1": 61, "speed_km_per_s": 6.3, "lifetime_ps": 15, "percent_of_heat": 3.0}, {"branch": 2, "at": "q = (1/11, 0, −1/5)", "equivalent_wavevectors": 2, "frequency_cm-1": 39, "speed_km_per_s": 3.4, "lifetime_ps": 67, "percent_of_heat": 2.9}, {"branch": 2, "at": "q = (0, 0, 1/5)", "equivalent_wavevectors": 2, "frequency_cm-1": 30, "speed_km_per_s": 4.1, "lifetime_ps": 44, "percent_of_heat": 2.6}, {"branch": 2, "at": "q = (0, 1/7, 0)", "equivalent_wavevectors": 2, "frequency_cm-1": 34, "speed_km_per_s": 4.5, "lifetime_ps": 31, "percent_of_heat": 2.4}, {"branch": 3, "at": "q = (0, 1/7, 0)", "equivalent_wavevectors": 2, "frequency_cm-1": 64, "speed_km_per_s": 7.8, "lifetime_ps": 9.8, "percent_of_heat": 2.3}, {"branch": 1, "at": "q = (1/11, 0, −1/5)", "equivalent_wavevectors": 2, "frequency_cm-1": 35, "speed_km_per_s": 3.8, "lifetime_ps": 40, "percent_of_heat": 2.2}], "heat_capacity_weighted_anharmonic_linewidth_percent_of_frequency": 2.4, "cubic_forces_at_classical_thermal_displacements_percent_of_harmonic": 13, "four_phonon_percent_of_heat_carrying_phonons_scattering": 9, "tunnelling_percent_of_conductivity": 7}, "structure": {"cell": {"a": 3.173, "b": 6.168, "c": 9.256, "alpha": 104.41, "beta": 90.57, "gamma": 92.02}, "sites": [["Co", "2i", 0.2284, 0.2175, 0.3593], ["Co", "2i", 0.2633, 0.6278, 0.8996], ["B", "2i", 0.1652, 0.1176, 0.8296], ["B", "2i", 0.1994, 0.6823, 0.354], ["O", "2i", 0.0617, 0.8618, 0.2992], ["O", "2i", 0.2416, 0.4783, 0.2558], ["O", "2i", 0.238, 0.3011, 0.945], ["O", "2i", 0.271, 0.7209, 0.5017], ["O", "2i", 0.2834, 0.9057, 0.8173]], "relaxed_in": "r²SCAN+U (U = 2.3 eV on Co)", "starting_structure": "a measured one from the Crystallography Open Database"}, "ground_state": {"method": "r²SCAN+U", "program": "dft", "energy_above_hull_meV_per_atom": 24, "magnetic_order": "antiferromagnetic"}, "notes_on_the_results": {"notes": ["Those differ slightly, which adds to the error of any difference between the runs, and can by itself fail a check.", "The direction of the lowest principal value lies 44° from b.", "The conductivity would be 9% higher without four-phonon scattering, and 1% lower in the relaxation-time approximation.", "Our own correction for the longest sound waves, which phono3py's mesh samples poorly, gives 17% of the conductivity.", "The grains' walls are taken to scatter every phonon. The conductivity in grains includes 0.43 W/(m K) of tunnelling, which was calculated again with the walls' scattering added to the modes' widths. The values by axis within one grain include tunnelling.", "Tunnelling isn't calculated again for the mean values without four-phonon scattering and with one isotope of each element, but is held at 0.43 W/(m K).", "By the fitted force constants, the lowest optical mode at Γ is 93 cm⁻¹, moving the atoms mostly along a, with 64% of its kinetic energy on Co (53% on Co1 and 11% on Co2) and 33% on O (10% on O4); and the lowest mode of the waves that double the cell, at q = (0, 0, 1/2), is 47 cm⁻¹, with 57% of its kinetic energy on Co (37% on Co2 and 20% on Co1) and 36% on O. A mode can be low because its atoms are heavy, so these shares needn't show which atom is held most loosely.", "A separate calculation of its harmonic spectrum, by frozen waves, found no imaginary mode at its own wavevectors."]}, "run_times": {"this_property": ["Drawing of randomly displaced supercells: 4 s on 4 vCPUs (AMD EPYC).", "r²SCAN+U single point, 73 runs (spin-polarised): from 40 s (108 atoms, 4 k-points) to 25 min (180 atoms, 2×2×2 k-mesh) on 16 vCPUs, summing to 3.3 h.", "r²SCAN+U single point, with its SCF unconverged (180 atoms, 4 k-points, spin-polarised): 56 min on 16 vCPUs (AMD EPYC).", "r²SCAN+U single point (180 atoms, 4 k-points, spin-polarised): 84 min on 32 vCPUs (Intel Xeon).", "PBEsol+U single point, 3 runs (36 atoms, spin-polarised): from 9 s (32 k-points) to 25 s (120 k-points) on 16 vCPUs (AMD EPYC), summing to 47 s.", "PBEsol+U search for the lowest filling of the orbitals (36 atoms, 12 k-points, spin-polarised, light settings): 3.3 min on 4 vCPUs (AMD EPYC).", "PBEsol+U relaxation (36 atoms, 32 k-points, spin-polarised, 6 steps): 21 s on 16 vCPUs (AMD EPYC).", "PBEsol+U single point with band energies, 2 runs (36 atoms, 120 k-points, spin-polarised): 41 s (bands at 44 k-points) and 59 s (bands at 130 k-points) on 16 vCPUs (AMD EPYC).", "PBEsol+U DFPT permittivity and Born charges with their ground state (36 atoms, 60 k-points, further k-points of its own for the field's response, spin-polarised): 6.3 min on 16 vCPUs (AMD EPYC).", "phono3py and FourPhonon, phonon Boltzmann transport with three-phonon scattering and randomly sampled four-phonon processes, after a fit of force constants to given forces (18 atoms, 385 three-phonon q-points): 12 min on 16 vCPUs (Intel Xeon).", "Together these used 117 vCPU-hours."]}}